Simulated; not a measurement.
{"formula": "FeGe", "space_group": "P2_13", "property": "Bader charges", "method": {"name": "r²SCAN, with Bader's analysis of the density", "program": "our DFT code", "known_error": "In our tests on over 100 crystals, our DFT code's and VASP's mean charges of an element differed by 0.01 e in the median, and by about 0.3 e at most, in perchlorates, where our DFT code's match a calculation with all the electrons."}, "notes": ["A Bader charge is not an oxidation state: in a salt it's usually smaller, and in an alloy it also counts how the atoms share the space.", "Our own script averages the atoms' charges, and gives any maximum of the density on a bond between two like atoms of a non-metal or metalloid to those atoms.", "Electrons between the atoms, as in an electride, count as an atom's unless the density has a maximum there.", "The remaining notes are on the crystal's structure and ground state.", "A real form can lie above another if it is made at high pressure or temperature. DFT can also misrank two forms, as r²SCAN puts rutile above anatase, and hcp Co above bcc.", "r²SCAN puts the magnetic metals Cr, Fe and Co too low in energy beside many of their compounds, so one that has been made can seem unstable, most of all where that element is among its competing phases.", "r²SCAN can give a metal moments that are too large, or that the real one lacks, and can choose the wrong order."], "caution": "The crystal's structure or ground state is in some doubt; see the notes after the results.", "values": {"mean_charges_e": {"Fe": 0.21, "Ge": -0.21}, "mean_basin_volumes_Å3": {"Fe": 11.4, "Ge": 14.9}}, "structure": {"cell": {"a": 4.723}, "sites": [["Fe", "4a", 0.1146, 0.1146, 0.1146], ["Ge", "4a", 0.4074, 0.4074, 0.4074]], "relaxed_in": "r²SCAN", "starting_structure": "a measured one from the Crystallography Open Database"}, "ground_state": {"method": "r²SCAN", "program": "our DFT code", "energy_above_hull_meV_per_atom": 164, "magnetic_order": "antiferromagnetic"}, "notes_on_the_results": {"notes": ["The remaining notes are on the crystal's structure and ground state.", "Another structure of this formula, one from the Materials Project in space group P6/mmm, lies 105 meV per atom below the crystal.", "In its magnetic order, a distortion strains the crystal by up to 1.7% and shifts atoms by up to 0.09 Å, which is averaged out in the structure that is given."]}, "run_times": {"this_property": ["Our DFT code, r²SCAN single point with Bader charges (8 atoms, 864 k-points, spin-polarised): 1.9 min on 16 vCPUs (Intel Xeon)."]}}